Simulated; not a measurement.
{"formula": "Ni2Pt2GeSi", "space_group": "P4mm", "property": "relaxed structure and formation energy", "method": {"name": "r²SCAN", "program": "our DFT code", "known_error": "On alloys and other crystals with few anions or none in our tests, it missed measured formation enthalpies by 0.05 eV per atom and volumes by 1.5% on average. Its competing phases and elements may have used one too. Put on one zero, their energies agreed within 0.13 meV per atom in nine of ten, but about one magnetic run in fifty ended in another state."}, "notes": ["A learned potential took the relaxation's first steps, and DFT finished it. No distortion of lower symmetry was looked for, except any that an order of spins or orbitals brings, so the crystal may be unstable against one.", "The values with spin–orbit coupling rest on a further run, with no atom moved. All the others leave it out. In our tests on six compounds, our DFT code and VASP differed by 0.01 eV per atom on average in the coupling's effect on the formation energy.", "The hull is built from a list of measured and predicted phases of these elements, in the same method. Most of those were relaxed by a learned potential and then loosely by DFT, which in a few left the potential's cell as it was.", "In our tests the cohesive energies of 22 transition metals missed by 0.4 eV per atom on average, and a compound carries its elements' errors in proportion.", "The states at the Fermi level are averaged over about 0.1 eV.", "A label such as Pt1 counts that element's sites, in the structure's order.", "Our list of phases has no other structure of this formula, so none was compared."], "values": {"formation_energy_eV_per_atom": -0.513, "energy_above_hull_meV_per_atom": 5, "cohesive_energy_eV_per_atom": 5.38, "band_gap_eV": 0.0, "states_at_fermi_level_per_eV_per_atom": 0.11, "unenhanced_sommerfeld_coefficient_mJ_per_K2_per_mol_of_atoms": 0.27, "density_g_per_cm3": 12.84, "volume_Å3_per_atom": 13.11, "magnetic_order": "none", "formation_energy_with_spin_orbit_eV_per_atom": -0.488, "band_gap_with_spin_orbit_eV": 0.0, "states_at_fermi_level_with_spin_orbit_per_eV_per_atom": 0.12, "dimensions_of_bonding": 3, "is_polar": true, "nearest_neighbours_Å": {"Ni–Si": 2.3, "Pt–Si": 2.35, "Ni–Ge": 2.37, "Pt–Ge": 2.45}, "neighbours": {"Ni": "2 Si at 2.30 Å, 2 Ge at 2.37 Å, 4 Ni at 2.54 Å and 4 Pt (2 at 2.76 and 2 at 2.93 Å) [cuboctahedron]", "Pt1": "1 Ge at 2.45 Å, 4 Si at 2.63 Å, 4 Ni at 2.76 Å and 4 Pt at 3.05 Å", "Pt2": "1 Si at 2.35 Å, 4 Ge at 2.65 Å, 4 Ni at 2.93 Å and 4 Pt at 3.05 Å", "Ge": "4 Ni at 2.37 Å and 5 Pt (1 at 2.45 and 4 at 2.65 Å)", "Si": "4 Ni at 2.30 Å and 5 Pt (1 at 2.35 and 4 at 2.63 Å)"}, "shortest_distances_of_other_pairs_Å": {"Ge–Ge": 3.59, "Si–Si": 3.59, "Ge–Si": 3.92}, "lowest_mixture_of_other_formulas": [{"formula": "Pt2Si", "space_group": "I4/mmm", "share_of_atoms": 0.417, "formation_energy_eV_per_atom": -0.769, "structure_is_from": "the Materials Project"}, {"formula": "Ni6Ge2Si", "space_group": "P-62m", "share_of_atoms": 0.25, "formation_energy_eV_per_atom": -0.363, "structure_is_from": "OQMD"}, {"formula": "Ni3Ge", "space_group": "Pm-3m", "share_of_atoms": 0.222, "formation_energy_eV_per_atom": -0.244, "structure_is_from": "the Materials Project"}, {"formula": "PtGe", "space_group": "Pnma", "share_of_atoms": 0.111, "formation_energy_eV_per_atom": -0.471, "structure_is_from": "the Materials Project"}], "energy_above_that_mixture_meV_per_atom": 5}, "structure": {"cell": {"a": 3.592, "c": 6.096}, "sites": [["Ni", "2c", 0.5, 0, 0], ["Pt", "1a", 0, 0, 0.3446], ["Pt", "1b", 0.5, 0.5, 0.6205], ["Ge", "1a", 0, 0, 0.7462], ["Si", "1b", 0.5, 0.5, 0.2356]], "relaxed_in": "r²SCAN", "before_relaxation": {"source": "a calculated one from the Open Quantum Materials Database", "space_group": "P4mm", "cell": {"a": 3.616, "c": 6.179}, "sites": [["Ni", "2c", 0.5, 0, 0], ["Pt", "1a", 0, 0, 0.345], ["Pt", "1b", 0.5, 0.5, 0.6206], ["Ge", "1a", 0, 0, 0.7453], ["Si", "1b", 0.5, 0.5, 0.236]]}}, "notes_on_the_results": {"notes": ["The formation energy is relative to ferromagnetic fcc Ni, fcc Pt, diamond Ge and diamond Si.", "The relaxed crystal is itself among the listed phases, one from OQMD.", "No lower state came from starting with parallel spins."]}, "run_times": {"relaxation_and_ground_state": ["The learned potential PET-OMat, first guess at the structure, which DFT may not use (6 atoms): 7 s on 4 vCPUs (Intel Xeon).", "Our DFT code, r²SCAN single point, 5 runs (6 atoms): from 10 s (384 k-points, light settings) to 20 s (1,152 k-points) on 4 vCPUs (AMD EPYC), summing to 77 s.", "Our DFT code, r²SCAN relaxation (6 atoms, 486 k-points, 6 steps): 21 s on 4 vCPUs (AMD EPYC).", "Our DFT code, r²SCAN relaxation (6 atoms, 1,152 k-points, 5 steps): 11 s on 16 vCPUs (AMD EPYC).", "Our DFT code, r²SCAN single point with band energies (6 atoms, 576 k-points, bands at 260 k-points): 25 s on 4 vCPUs (AMD EPYC).", "Our DFT code, r²SCAN single point with density of states (6 atoms, 216 k-points, 1,728-point k-mesh for the density of states): 16 s on 4 vCPUs (AMD EPYC).", "Our DFT code, r²SCAN+SOC single point with density of states (6 atoms, 216 k-points, 1,728-point k-mesh for the density of states): 17 s on 16 vCPUs (AMD EPYC).", "Together these used 17 vCPU-minutes."]}}